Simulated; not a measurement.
{"formula": "K3AgCu2Br8", "space_group": "P-3m1", "property": "relaxed structure and formation energy", "method": {"name": "r²SCAN+rVV10", "program": "dft"}, "notes": ["A learned potential took the relaxation's first steps, and DFT finished it. No distortion of lower symmetry was looked for, except any that an order of spins or orbitals brings, so the crystal may be unstable against one.", "The hull is built from a list of measured and predicted phases of these elements, in the same method. Most of those were relaxed by a learned potential and then loosely by DFT, which in a few left the potential's cell as it was.", "In our tests the cohesive energies of 22 transition metals missed by 0.4 eV per atom on average, and a compound carries its elements' errors in proportion.", "The states at the Fermi level are averaged over about 0.1 eV.", "A label such as K1 counts that element's sites, in the structure's order.", "The formation energy is relative to bcc K, fcc Ag, fcc Cu and solid Br₂.", "Our list of phases has no other structure of this formula, so none was compared.", "r²SCAN binds monovalent Cu in halides too weakly against divalent Cu and the metal, by 0.3 to 0.5 eV for each Cu atom in our tests against measurement. So it makes the real CuCl, CuBr and CuI unstable, and halides with less Cu too stable.", "Without a U, r²SCAN+rVV10 can turn an insulating oxide or halide with moments into a metal.", "r²SCAN+rVV10 can give a metal moments that are too large, or that the real one lacks, and can choose the wrong order."], "values": {"formation_energy_eV_per_atom": -1.032, "energy_above_hull_meV_per_atom": 61, "cohesive_energy_eV_per_atom": 2.89, "band_gap_eV": 0.0, "states_at_fermi_level_per_eV_per_atom": 0.35, "unenhanced_sommerfeld_coefficient_mJ_per_K2_per_mol_of_atoms": 0.82, "density_g_per_cm3": 3.88, "volume_Å3_per_atom": 30.33, "magnetic_order": "antiferromagnetic", "kind_of_order_is_decided_in_this_method": true, "net_moment_μB_per_formula_unit": 0.0, "dimensions_of_bonding": 3, "is_polar": false, "nearest_neighbours_Å": {"Cu–Br": 2.29, "Ag–Br": 2.72, "K–Br": 3.12}, "neighbours": {"K1": "12 Br (6 at 3.59 and 6 at 4.24 Å) [KBr₁₂ icosahedron]", "K2": "10 Br (1 at 3.12, 3 at 3.41 and 6 at 3.72 Å)", "Ag": "6 Br at 2.72 Å [AgBr₆ octahedron, angles 84 to 96°]", "Cu": "4 Br (1 at 2.29 and 3 at 2.41 Å) [CuBr₄ tetrahedron, angles 98 to 119°]", "Br1": "1 Cu at 2.29 Å and 4 K (1 at 3.12 and 3 at 4.24 Å)", "Br2": "1 Cu at 2.41 Å, 1 Ag at 2.72 Å (Cu–Br–Ag 170°) and 4 K (1 at 3.41, 1 at 3.59 and 2 at 3.72 Å)"}, "shortest_distances_of_other_pairs_Å": {"K–Cu": 3.86}, "lowest_mixture_of_other_formulas": [{"formula": "KCuBr3", "space_group": "P2_1/c", "share_of_atoms": 0.714, "formation_energy_eV_per_atom": -1.048, "structure_is_by_analogy": true}, {"formula": "AgBr", "space_group": "Fm-3m", "share_of_atoms": 0.143, "formation_energy_eV_per_atom": -0.436, "structure_is_from": "the Materials Project"}, {"formula": "KBr", "space_group": "Fm-3m", "share_of_atoms": 0.143, "formation_energy_eV_per_atom": -1.979, "structure_is_from": "the Materials Project"}], "energy_above_that_mixture_meV_per_atom": 61}, "structure": {"cell": {"a": 7.274, "c": 9.269}, "sites": [["K", "1a", 0, 0, 0], ["K", "2d", "1/3", "2/3", 0.3968], ["Ag", "1b", 0, 0, 0.5], ["Cu", "2d", "1/3", "2/3", 0.8136], ["Br", "2d", "1/3", "2/3", 0.0603], ["Br", "6i", 0.1667, 0.8333, 0.6861]], "relaxed_in": "r²SCAN+rVV10", "before_relaxation": {"source": "a calculated one from the Alexandria database", "space_group": "P-3m1", "cell": {"a": 7.505, "c": 9.444}, "sites": [["K", "1a", 0, 0, 0], ["K", "2d", "1/3", "2/3", 0.3876], ["Ag", "1b", 0, 0, 0.5], ["Cu", "2d", "1/3", "2/3", 0.8036], ["Br", "2d", "1/3", "2/3", 0.0479], ["Br", "6i", 0.1675, 0.8325, 0.6798]]}}, "notes_on_the_results": {"notes": ["Through its 6 Br, Ag shares corners with 6 Cu. Through its 4 Br, Cu shares corners with 3 Ag. That count leaves out K.", "Its Fermi level lies about 0.2 eV below a gap of about 2.7 eV, with 2 holes between them for every 14 atoms."], "on_the_method": {"known_error": "On compounds with a large volume per atom in our tests, it missed measured formation enthalpies by 0.06 eV per atom and volumes by 1.7% on average. Its competing phases and elements may have used any of our builds. Put on one zero, their energies agreed within 0.13 meV per atom in nine of ten, but about one magnetic run in fifty ended in another state."}}, "run_times": {"relaxation_and_ground_state": ["The learned potential PET-MAD, first guess at the structure, which DFT may not use (14 atoms): 10 s on 4 vCPUs (AMD EPYC).", "r²SCAN+rVV10 single point, 2 runs (14 atoms): 21 s (100 k-points, light settings) and 33 s (18 k-points, spin-polarised) on 4 vCPUs (Intel Xeon).", "r²SCAN+rVV10 single point, 14 runs: from 6 s (14 atoms, 144 k-points, light settings) to 56 s (28 atoms, 72 k-points, spin-polarised, light settings) on 16 vCPUs, summing to 5.5 min.", "r²SCAN+rVV10 relaxation, 2 runs (14 atoms, 100 k-points): 15 s (5 steps) and 33 s (spin-polarised, 4 steps) on 16 vCPUs (Intel Xeon).", "r²SCAN+rVV10 single point with band energies (14 atoms, 288 k-points, bands at 74 k-points, spin-polarised): 78 s on 16 vCPUs (Intel Xeon).", "Together these used 2.1 vCPU-hours."]}}